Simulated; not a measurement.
{"formula": "Y3Mg5", "space_group": "Cmmm", "property": "relaxed structure and formation energy", "method": {"name": "r²SCAN", "program": "dft", "known_error": "On alloys and other crystals with few anions or none in our tests, it missed measured formation enthalpies by 0.05 eV per atom and volumes by 1.5% on average. Its competing phases and elements may have used any of our builds. Put on one zero, their energies agreed within 0.13 meV per atom in nine of ten, but about one magnetic run in fifty ended in another state."}, "notes": ["A learned potential took the relaxation's first steps, and DFT finished it. No distortion of lower symmetry was looked for, except any that an order of spins or orbitals brings, so the crystal may be unstable against one.", "The hull is built from a list of measured and predicted phases of these elements, in the same method. Most of those were relaxed by a learned potential and then loosely by DFT, which in a few left the potential's cell as it was.", "In our tests the cohesive energies of 22 transition metals missed by 0.4 eV per atom on average, and a compound carries its elements' errors in proportion.", "The states at the Fermi level are averaged over about 0.1 eV.", "A label such as Y1 counts that element's sites, in the structure's order.", "The formation energy is relative to hcp Y (ferromagnetic in r²SCAN, unlike the real metal; the moments lower that metal by about 40 meV per Y atom) and hcp Mg.", "Our list of phases has no other structure of this formula, so none was compared."], "structure": {"cell": {"a": 7.707, "b": 10.566, "c": 5.206}, "sites": [["Y", "2a", 0, 0, 0], ["Y", "4j", 0, 0.2602, 0.5], ["Mg", "2b", 0.5, 0, 0], ["Mg", "4e", 0.25, 0.25, 0], ["Mg", "4h", 0.2519, 0, 0.5]], "relaxed_in": "r²SCAN", "before_relaxation": {"source": "a calculated one from the Alexandria database", "space_group": "Cmmm", "cell": {"a": 7.673, "b": 10.572, "c": 5.211}, "sites": [["Y", "2a", 0, 0, 0], ["Y", "4j", 0, 0.2598, 0.5], ["Mg", "2b", 0.5, 0, 0], ["Mg", "4e", 0.25, 0.25, 0], ["Mg", "4h", 0.2509, 0, 0.5]]}}, "values": {"formation_energy_eV_per_atom": -0.087, "energy_above_hull_meV_per_atom": 22, "cohesive_energy_eV_per_atom": 2.7, "band_gap_eV": 0.0, "states_at_fermi_level_per_eV_per_atom": 0.69, "unenhanced_sommerfeld_coefficient_mJ_per_K2_per_mol_of_atoms": 1.63, "density_g_per_cm3": 3.04, "volume_Å3_per_atom": 26.49, "magnetic_order": "none", "dimensions_of_bonding": 3, "is_polar": false, "nearest_neighbours_Å": {"Y–Mg": 3.17, "Mg–Mg": 3.23}, "neighbours": {"Y1": "8 Mg (4 at 3.25 and 4 at 3.27 Å) and 4 Y at 3.79 Å", "Y2": "10 Mg at 3.17 to 3.63 Å and 4 Y (2 at 3.79 and 2 at 3.86 Å)", "Mg1": "8 Mg (4 at 3.23 and 4 at 3.27 Å) and 4 Y at 3.63 Å", "Mg2": "6 Y (4 at 3.24 and 2 at 3.27 Å) and 6 Mg (2 at 3.27 and 4 at 3.71 Å)", "Mg3": "6 Y (2 at 3.17, 2 at 3.25 and 2 at 3.37 Å) and 6 Mg (2 at 3.23 and 4 at 3.71 Å)"}, "lowest_mixture_of_other_formulas": [{"formula": "YMg2", "space_group": "P6_3/mmc", "share_of_atoms": 0.75, "formation_energy_eV_per_atom": -0.108, "structure_is_from": "the Materials Project"}, {"formula": "YMg", "space_group": "Pm-3m", "share_of_atoms": 0.25, "formation_energy_eV_per_atom": -0.112, "structure_is_from": "the Materials Project"}], "energy_above_that_mixture_meV_per_atom": 22}, "notes_on_the_results": {"notes": ["The relaxed crystal is itself among the listed phases, one from Alexandria.", "No lower state came from starting with parallel or opposed spins."]}, "run_times": {"relaxation_and_ground_state": ["The learned potential PET-MAD, first guess at the structure, which DFT may not use (8 atoms): 11 s on 4 vCPUs (AMD EPYC).", "r²SCAN single point, 9 runs (8 atoms): from 7 s (180 k-points, light settings) to 27 s (180 k-points, spin-polarised, light settings) on 4 vCPUs, summing to 2.2 min.", "r²SCAN single point, 3 runs (16 atoms, spin-polarised, light settings): from 5 s (90 k-points) to 12 s (96 k-points) on 16 vCPUs (AMD EPYC), summing to 25 s.", "r²SCAN relaxation (8 atoms, 192 k-points, 5 steps): 9 s on 16 vCPUs (AMD EPYC).", "r²SCAN single point with band energies (8 atoms, 200 k-points, bands at 185 k-points): 6 s on 16 vCPUs (AMD EPYC).", "Together these used 20 vCPU-minutes."]}}